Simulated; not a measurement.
{"formula": "C15H13Cl3N4O3S", "space_group": "P-1", "property": "orbital make-up of the electronic states", "method": {"name": "r²SCAN+rVV10, with Löwdin's projections of the states", "program": "our DFT code", "known_error": "In our tests on 61 crystals, our DFT code and VASP agreed within 0.05 eV on a centre and 1 point on a share nine times in ten, but another choice of orbitals often changes a share by 10 to 60% of itself, and typically moves a centre by 0.1 eV, or by 0.3 for an early metal's d and 0.7 for a metal's p."}, "notes": ["Our DFT code projects the states on free atoms' orbitals, made orthogonal by Löwdin's method, and our own script averages over energy, so counts and shares are approximate.", "A shell's centre is the mean energy of the middle 80% of its filled states, over all its element's atoms, and its marks are the means around their 10% and 90% points. Its count includes its share of the bonds, so a formally empty shell has one too.", "Energies are from the valence-band top, and states are counted down to −12 eV. A shell may have gaps between its marks, so its centre is a mean and needn't be a level. Weight in a distant band can pull a mark far out, and the centre too.", "The shares of the highest filled and the lowest empty state are means over any states that are degenerate with them. Those within 0.3 eV can differ, since a flatter band nearby can outweigh that state.", "The rest of the states lies in shells that aren't named, such as most elements' outer s, or in no orbital, as between the atoms.", "The remaining notes are on the crystal's structure and ground state.", "In a crystal of molecules, the gap in r²SCAN+rVV10 was typically 35 to 45% narrower than by G₀W₀ in our tests."], "caution": "Some of these results are doubtful; see the notes after them.", "values": {"filled_shells": {"C 2p": {"electrons_per_atom": 2.5, "centre_eV": -5.65, "lower_mark_eV": -9.6, "upper_mark_eV": -1.7}, "H 1s": {"electrons_per_atom": 0.6, "centre_eV": -5.97, "lower_mark_eV": -9.8, "upper_mark_eV": -3.3}, "O 2p": {"electrons_per_atom": 4.3, "centre_eV": -4.74, "lower_mark_eV": -8.6, "upper_mark_eV": -1.6}, "N 2p": {"electrons_per_atom": 3.5, "centre_eV": -5.14, "lower_mark_eV": -10.2, "upper_mark_eV": -1.4}, "S 3p": {"electrons_per_atom": 4.3, "centre_eV": -1.4, "lower_mark_eV": -5.0, "upper_mark_eV": 0.0}, "Cl 3p": {"electrons_per_atom": 5.1, "centre_eV": -3.54, "lower_mark_eV": -6.8, "upper_mark_eV": -1.9}}, "shares_within_0.3_eV_of_the_valence_band_top_percent": {"S 3p": 52, "C 2p": 24, "O 2p": 7, "N 2p": 7, "Cl 3p": 5, "H 1s": 1, "the rest": 4}, "shares_within_0.3_eV_of_the_conduction_band_bottom_percent": {"C 2p": 56, "S 3p": 18, "N 2p": 11, "O 2p": 8, "H 1s": 1, "the rest": 4}, "shares_of_the_highest_filled_state_percent": {"S 3p": 70, "C 2p": 12, "N 2p": 9, "O 2p": 3, "Cl 3p": 1, "H 1s": 1, "the rest": 4}, "shares_of_the_lowest_empty_state_percent": {"C 2p": 56, "S 3p": 18, "N 2p": 11, "O 2p": 9, "H 1s": 1, "Cl 3p": 1, "the rest": 4}}, "structure": {"cell": {"a": 7.733, "b": 10.055, "c": 12.46, "alpha": 107.96, "beta": 104.45, "gamma": 90.54}, "sites": [["C", "2i", 0.0096, 0.2799, 0.0015], ["C", "2i", 0.046, 0.712, 0.579], ["C", "2i", 0.0457, 0.9891, 0.8042], ["C", "2i", 0.0755, 0.446, 0.3439], ["C", "2i", 0.0975, 0.5342, 0.7143], ["C", "2i", 0.1026, 0.3577, 0.4115], ["C", "2i", 0.1076, 0.9816, 0.2687], ["C", "2i", 0.1203, 0.1505, 0.142], ["C", "2i", 0.2185, 0.6952, 0.6363], ["C", "2i", 0.2438, 0.6067, 0.704], ["C", "2i", 0.2549, 0.3677, 0.9357], ["C", "2i", 0.2648, 0.0491, 0.2708], ["C", "2i", 0.282, 0.4232, 0.8402], ["C", "2i", 0.3588, 0.0132, 0.8848], ["C", "2i", 0.3762, 0.3204, 0.7611], ["H", "2i", -0.0134, 0.3752, 0.8774], ["H", "2i", 0.1026, 0.9125, 0.3195], ["H", "2i", 0.2374, 0.344, 0.4556], ["H", "2i", 0.2668, 0.2662, 0.0805], ["H", "2i", 0.333, 0.751, 0.629], ["H", "2i", 0.3013, 0.2172, 0.7242], ["H", "2i", 0.3446, 0.0392, 0.9735], ["H", "2i", 0.3792, 0.5961, 0.7492], ["H", "2i", 0.3631, 0.5239, 0.8857], ["H", "2i", 0.3734, 0.9014, 0.8516], ["H", "2i", 0.3873, 0.3578, 0.6895], ["H", "2i", 0.4716, 0.0759, 0.882], ["H", "2i", 0.5106, 0.3118, 0.8112], ["O", "2i", 0.1087, 0.4448, 0.7769], ["O", "2i", 0.2036, 0.0486, 0.8103], ["O", "2i", 0.3842, 0.3428, 0.0044], ["N", "2i", 0.0402, 0.9062, 0.8682], ["N", "2i", 0.0805, 0.3464, 0.9367], ["N", "2i", 0.1374, 0.2361, 0.0761], ["N", "2i", 0.2774, 0.1339, 0.2096], ["S", "2i", 0.2107, 0.7351, 0.0215], ["Cl", "2i", -0.0145, 0.1767, 0.5052], ["Cl", "2i", 0.2583, 0.5334, 0.3297], ["Cl", "2i", 0.463, 0.0236, 0.361]], "relaxed_in": "r²SCAN+rVV10", "starting_structure": "a measured one from the Crystallography Open Database"}, "ground_state": {"method": "r²SCAN+rVV10", "program": "our DFT code", "energy_above_hull_meV_per_atom": 308, "magnetic_order": "none"}, "notes_on_the_results": {"notes": ["What a shell has below the lowest energy that is counted, as in the 2s bands of N, O and F, is left out, so its count can be short. That limit may run through a band here, so the marks and centres of N 2p may depend on it.", "The remaining notes are on the crystal's structure and ground state.", "Its volume ends 7% smaller than in the measured structure from which it began. The calculation leaves out thermal and zero-point expansion."]}, "run_times": {"this_property": ["Our DFT code, r²SCAN+rVV10 single point with density of states (78 atoms, 36 k-points, 240-point k-mesh for the density of states): 9.7 min on 16 vCPUs (Intel Xeon)."]}}